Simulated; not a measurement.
{"material": "amorphous B₄₂Si₄₀Al₁₈ oxynitride with 48% N", "family": "silicate glasses and oxynitrides", "design": {"base": "B", "second": "Si", "second_percent": 40, "third": "Al", "third_percent": 18, "fourth": null, "fourth_percent": 0, "nitrogen": 48}, "nominal_atomic_percent": {"Al": 7.59, "B": 17.71, "N": 27.76, "O": 30.07, "Si": 16.87}, "method": "One cell of this glass, which learned potentials quenched from the melt and DFT then relaxed. One cell's values scatter about the glass's. Springs kept the hot anions from pairing. So fast a quench leaves more disorder than a real glass has, and the composition may really crystallise or unmix. VASP then calculated the cells in r²SCAN+rVV10 at one k-point, without spin. A cell counts as relaxed if no force is over 0.15 eV/Å. A learned potential proposes how the ions follow a strain or a field, and directions in which it slides are pinned. That can leave one cell's modulus a fifth too high. The moduli are Voigt's averages, an upper bound. Neighbours are counted within 1.32 times the cation's usual distance to its three nearest anions, and their means are over the cations. The mean bond length averages each kind of bond's median. The formation energy is from the elements' crystals and molecules, whose runs had their own cutoff and k-meshes, with no correction. The electrons' responses are plain r²SCAN's. The spectrum is of independent electrons on a finer mesh, with the empty bands raised by HSE06's shift. Tauc's line is fitted where α is 30,000 to 200,000 per cm, and no gap is given where it ends well below the cells' lowest transitions. The index is at 633 nm, from ε∞ in a finite field, with that spectrum's dispersion.", "check_against_measurements": {"summary": "Against measurements on dense films and bulk glasses of oxides and oxynitrides, this method's mean error, and its root-mean-square error in a change, were: density 1% low and 5% (45 cases); Young's modulus 18% low and 21% (29 cases); index 1% high and 3% (34 cases); dielectric constant κ 3% low and 37% (76 cases); Tauc gap 13% low and 23% (31 cases, and 1 with no value). Over amorphous materials of all sorts, they were 1% high and 2% for 50 bond lengths, and 1% high and 13% for 53 coordination numbers. No formation energy or thermal conductivity was compared.", "properties": {"density": {"bar": "met", "least_change_taken_as_resolved": "12%"}, "Young's modulus": {"bar": "missed, with an error in a change of 21% (23% among films), against a bar of 11% and 64% for predicting no change", "least_change_taken_as_resolved": "26%"}, "refractive index": {"bar": "missed, with an error in a change of 4.1% among films, against a bar of 3.5% and 19% for predicting no change", "least_change_taken_as_resolved": "7%"}, "dielectric constant κ": {"bar": "missed, with an error in a change of 37% (45% among films), against a bar of 15% and 90% for predicting no change", "least_change_taken_as_resolved": "57%"}, "Tauc gap": {"bar": "missed, with an error in a change of 23%, against a bar of 9% and 39% for predicting no change", "least_change_taken_as_resolved": "26%"}, "mean bond length": {"bar": "missed, with an error in a change of 2.7% among films, against a bar of 2% and 22% for predicting no change", "least_change_taken_as_resolved": "4%"}, "mean coordination number": {"bar": "missed, with an error in a change of 13% (15% among films), against a bar of 10% and 69% for predicting no change", "least_change_taken_as_resolved": "17%"}}}, "caution": "Some of these results are doubtful; see the notes after them.", "atoms_in_the_cell": {"Al": 7, "B": 18, "N": 27, "O": 29, "Si": 16}, "density_g_per_cm3": 2.607, "youngs_modulus_gpa": 148.674, "mean_coordination": 3.61, "mean_bond_length_angstrom": 1.628, "formation_energy_ev_per_atom": -1.911, "bulk_modulus_gpa": 108.226, "shear_modulus_gpa": 58.485, "failures": [], "structure_from_the_learned_potential": {"cubic_cell_side_angstrom": 10.212, "positions_angstrom": {"Al": [[4.79, 8.445, 6.981], [8.607, 8.331, 9.88], [0.494, 6.378, 8.993], [3.051, 4.585, 0.123], [1.589, 5.144, 4.6], [1.636, 8.555, 5.132], [8.635, 3.924, 3.963]], "B": [[9.612, 1.542, 3.139], [9.035, 5.672, 5.242], [6.136, 1.284, 0.084], [3.935, 2.084, 10.01], [6.103, 7.457, 0.582], [2.389, 0.946, 8.514], [5.548, 5.124, 0.705], [8.823, 1.235, 10.144], [2.149, 0.942, 0.934], [2.167, 7.047, 6.702], [7.575, 1.028, 7.135], [3.957, 4.836, 2.984], [3.688, 6.871, 1.34], [8.615, 9.542, 3.643], [7.39, 3.225, 0.537], [1.956, 1.749, 3.397], [4.976, 3.297, 1.674], [8.809, 6.925, 3.032]], "N": [[4.726, 7.822, 0.915], [2.754, 1.334, 9.872], [8.724, 0.511, 7.309], [6.133, 3.732, 1.021], [4.628, 3.54, 3.029], [8.483, 4.161, 0.401], [6.367, 1.67, 7.002], [0.662, 1.974, 6.452], [9.729, 4.225, 8.063], [3.249, 1.447, 7.37], [8.529, 5.823, 3.893], [8.68, 6.435, 9.129], [0.963, 5.038, 0.18], [9.337, 6.697, 1.594], [4.105, 5.453, 1.562], [2.884, 1.933, 4.513], [1.203, 0.171, 8.356], [1.941, 6.294, 7.879], [7.507, 1.827, 0.154], [6.59, 6.14, 0.794], [5.164, 1.874, 9.354], [9.137, 10.073, 10.027], [1.468, 9.892, 0.928], [6.772, 4.601, 7.56], [9.94, 4.5, 5.247], [2.247, 7.179, 1.488], [2.005, 3.999, 6.233]], "O": [[4.829, 5.172, 9.557], [2.65, 3.845, 8.812], [1.422, 8.749, 3.483], [6.02, 9.025, 2.949], [2.378, 1.639, 2.092], [8.757, 2.555, 2.921], [5.36, 9.054, 5.482], [0.943, 5.147, 2.95], [6.966, 8.425, 0.217], [9.96, 2.148, 10.022], [0.639, 1.85, 3.658], [1.455, 6.784, 5.51], [9.349, 0.217, 2.917], [2.979, 8.148, 6.483], [0.5, 9.526, 5.906], [5.473, 1.13, 4.063], [4.93, 3.23, 5.663], [3.27, 5.35, 3.992], [8.67, 6.256, 6.434], [4.967, 9.748, 8.085], [7.708, 10.022, 4.563], [5.617, 7.147, 7.822], [8.769, 8.203, 3.471], [7.506, 3.406, 5.201], [3.849, 3.056, 0.806], [3.552, 9.54, 2.401], [5.582, 0.425, 0.993], [0.289, 8.064, 9.51], [4.203, 5.182, 7.07]], "Si": [[4.923, 1.106, 7.844], [6.113, 9.854, 4.343], [0.275, 3.621, 6.602], [8.343, 5.361, 7.777], [6.427, 3.304, 6.348], [9.938, 3.764, 9.8], [8.237, 5.829, 0.532], [2.341, 2.227, 6.124], [0.137, 0.438, 6.985], [0.823, 6.035, 1.642], [5.003, 9.309, 1.738], [0.547, 9.676, 9.75], [2.121, 8.82, 2.065], [5.42, 5.582, 8.042], [2.721, 4.802, 7.542], [4.537, 2.414, 4.298]]}}, "structure_relaxed_by_dft": {"cubic_cell_side_angstrom": 10.218, "positions_angstrom": {"Al": [[4.8, 8.452, 6.969], [8.582, 8.367, 9.799], [0.496, 6.399, 9.018], [3.067, 4.601, 0.105], [1.588, 5.15, 4.606], [1.637, 8.554, 5.149], [8.649, 3.937, 3.975]], "B": [[9.632, 1.562, 3.14], [9.034, 5.686, 5.248], [6.14, 1.3, 0.087], [3.934, 2.092, 10.009], [6.102, 7.465, 0.564], [2.39, 0.94, 8.529], [5.547, 5.133, 0.721], [8.819, 1.245, 10.177], [2.173, 0.936, 0.939], [2.168, 7.055, 6.722], [7.573, 1.013, 7.153], [3.948, 4.828, 2.988], [3.693, 6.882, 1.344], [8.642, 9.546, 3.652], [7.386, 3.244, 0.547], [1.976, 1.743, 3.405], [4.969, 3.291, 1.666], [8.819, 6.926, 3.043]], "N": [[4.724, 7.834, 0.897], [2.765, 1.322, 9.882], [8.72, 0.487, 7.338], [6.133, 3.739, 1.036], [4.61, 3.522, 3.02], [8.481, 4.182, 0.381], [6.371, 1.668, 7.002], [0.66, 1.964, 6.456], [9.718, 4.209, 8.065], [3.253, 1.441, 7.382], [8.518, 5.827, 3.895], [8.684, 6.447, 9.129], [0.962, 5.049, 0.175], [9.349, 6.681, 1.609], [4.116, 5.466, 1.571], [2.9, 1.909, 4.529], [1.189, 0.187, 8.371], [1.929, 6.293, 7.886], [7.508, 1.838, 0.165], [6.59, 6.151, 0.801], [5.168, 1.879, 9.358], [9.135, 10.09, 10.048], [1.48, 9.896, 0.933], [6.769, 4.603, 7.563], [9.948, 4.516, 5.261], [2.247, 7.187, 1.493], [2.001, 3.99, 6.228]], "O": [[4.81, 5.196, 9.558], [2.639, 3.846, 8.813], [1.429, 8.759, 3.504], [6.043, 9.028, 2.927], [2.411, 1.621, 2.106], [8.791, 2.59, 2.911], [5.359, 9.06, 5.465], [0.954, 5.138, 2.953], [6.959, 8.431, 0.167], [9.974, 2.158, 10.064], [0.658, 1.86, 3.657], [1.471, 6.783, 5.512], [9.357, 0.235, 2.931], [2.99, 8.158, 6.491], [0.496, 9.505, 5.939], [5.495, 1.127, 4.049], [4.949, 3.233, 5.655], [3.268, 5.345, 4.002], [8.674, 6.26, 6.448], [4.99, 9.748, 8.078], [7.719, 10.011, 4.57], [5.621, 7.144, 7.794], [8.823, 8.21, 3.484], [7.544, 3.4, 5.227], [3.841, 3.079, 0.787], [3.565, 9.519, 2.424], [5.555, 0.455, 1.004], [0.26, 8.09, 9.488], [4.192, 5.175, 7.067]], "Si": [[4.93, 1.105, 7.853], [6.126, 9.854, 4.327], [0.269, 3.612, 6.602], [8.345, 5.361, 7.788], [6.442, 3.302, 6.353], [9.936, 3.77, 9.808], [8.239, 5.848, 0.537], [2.345, 2.216, 6.132], [0.127, 0.431, 6.998], [0.819, 6.035, 1.65], [5.008, 9.321, 1.724], [0.538, 9.698, 9.77], [2.121, 8.828, 2.08], [5.413, 5.582, 8.036], [2.709, 4.798, 7.54], [4.546, 2.406, 4.296]]}}, "notes_on_the_results": {"known_limit": "Over the 6 cells of amorphous B₄₂Si₄₀Al₁₈ oxynitride with 48% N, 8 of the 108 B atoms have only two neighbours. The learned potential's fast quench often leaves such atoms, so boron's coordination here, and the properties that depend on it, needn't be a real glass's."}, "run_times": ["melt and quench on the learned potential PET-MAD-S 1.6 (with VASP's single points, to correct its pressure), 6 runs (97 to 102 atoms): 2,854 to 6,945 s each on 4 vCPUs (AMD EPYC, Intel Xeon).", "r²SCAN+rVV10 relaxation in VASP, 6 runs (97 to 102 atoms): 249 to 606 s each on 16 vCPUs (AMD EPYC, Intel Xeon).", "r²SCAN response to a field in VASP, 4 runs (102 atoms): 947 to 1,938 s each on 16 vCPUs (AMD EPYC).", "r²SCAN+rVV10 force constants in VASP, 4 runs (102 atoms): 451 to 814 s each on 16 vCPUs (AMD EPYC, Intel Xeon).", "r²SCAN+rVV10 elastic constants in VASP, 6 runs (97 to 102 atoms): 557 to 904 s each on 16 vCPUs (AMD EPYC, Intel Xeon).", "HSE06 levels in VASP, 4 runs (102 atoms): 117 to 163 s each on 16 vCPUs (AMD EPYC).", "r²SCAN optical spectrum in VASP, 4 runs (102 atoms): 328 to 720 s each on 16 vCPUs (AMD EPYC, Intel Xeon)."]}